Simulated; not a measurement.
{"formula": "GaAl2N3", "space_group": "Cm", "property": "surface energy and band edges", "of": {"face": "(1 1 1)", "terminations": ["Ga2AlN3, with Al3N3 at 0.90 Å beneath it as cut", "Al3N3, with Ga2AlN3 at 0.90 Å beneath it as cut"]}, "method": {"name": "r²SCAN on a slab, with HSE06 for the band edges that are marked so", "program": "dft", "known_error": "In our tests on ten faces, ionisation energies were on average 0.4 eV off in HSE06 and 0.8 in r²SCAN, and up to 1.1 and 1.7 too low (MgO), and seven faces' affinities 0.3 and 0.4 eV off on average, and up to 0.9 and 1.2; the surface energy is untested."}, "notes": ["The band edges are the crystal's own, and leave out the face's states in the gap, which either side may hold.", "The cut breaks 8.4 Al–N (1.89 to 1.90 Å) and 4.2 Ga–N (1.93 Å) bonds per nm², for the two new faces together.", "The slab's two sides differ, so its energy and stress are their means, and any pair of numbers is in the order of the terminations.", "The slab is bare and stoichiometric. A learned potential (PET-OMat) chose its cut and starting positions, from which r²SCAN relaxed it, with its middle held. A reconstruction may have been missed.", "The remaining notes are on the crystal's structure and ground state.", "The gap in r²SCAN is typically 20 to 30% too narrow, by our tests."], "caution": "Some of these results are doubtful; see the notes after them.", "values": {"mean_surface_energy_J_per_m2": 2.22, "ionisation_energy_eV": [6.12, 6.1], "electron_affinity_eV": [2.24, 2.21], "ionisation_energy_hse06_eV": [6.55, 6.59], "electron_affinity_hse06_eV": [1.86, 1.9], "filled_surface_states_above_valence_top_eV": 0.37, "empty_surface_states_below_conduction_bottom_eV": 0.74, "mean_tensile_surface_stress_averaged_over_directions_N_per_m": -1.7, "outer_atoms_move_out_from_slab_middle_A": [{"Ga": -0.22, "N": -0.09, "Al": -0.26}, {"N": 0.0, "Al": -0.28}]}, "structure": {"cell": {"a": 11.475, "b": 3.131, "c": 7.414, "beta": 104.81}, "sites": [["Ga", "2a", 0, 0, 0], ["Ga", "2a", 0.3325, 0, 0.6641], ["Al", "2a", 0.0556, 0, 0.6086], ["Al", "2a", 0.3866, 0, 0.2773], ["Al", "2a", 0.6655, 0, 0.3325], ["Al", "2a", 0.7208, 0, 0.945], ["N", "2a", 0.1281, 0, 0.8691], ["N", "2a", 0.1785, 0, 0.4785], ["N", "2a", 0.4621, 0, 0.5367], ["N", "2a", 0.5144, 0, 0.1574], ["N", "2a", 0.7913, 0, 0.2067], ["N", "2a", 0.8451, 0, 0.8202]], "relaxed_in": "r²SCAN", "starting_structure": "a calculated one from the Materials Project", "slab": {"atoms": 72, "thickness_A": 16.3, "surface_cell": {"a": 5.95, "b": 8.05, "gamma": 97.2}}}, "ground_state": {"method": "r²SCAN", "program": "dft", "energy_above_hull_meV_per_atom": 6, "magnetic_order": "none"}, "notes_on_the_results": {"notes": ["The surface stress isn't converged with thickness: a thinner slab gives -1.3 N/m."]}, "run_times": {"this_property": ["The learned potential PET-OMat, first guess at the structure, which DFT may not use (12 atoms): 5 s on 4 vCPUs (AMD EPYC).", "The learned potential PET-OMat, screening and relaxations of candidate slabs, 4 runs (at most 128 atoms): from 47 s (1 face) to 11 min (14 faces) on 16 vCPUs (AMD EPYC), summing to 16 min.", "r²SCAN single point, 16 runs: from 10 s (24 atoms, 28 k-points, cell with vacuum) to 2.8 min (48 atoms, 126 k-points, cell with vacuum) on 16 vCPUs (AMD EPYC), summing to 13 min.", "r²SCAN single point, 7 runs: from 8 s (12 atoms, 108 k-points) to 54 s (48 atoms, 12 k-points, cell with vacuum) on 4 vCPUs, summing to 2.8 min.", "r²SCAN relaxation in a fixed cell, 2 runs (48 atoms, cell with vacuum): 58 s (6 k-points, 5 steps) and 65 s (12 k-points, 4 steps) on 4 vCPUs.", "r²SCAN relaxation in a fixed cell, 5 runs (cell with vacuum): from 14 s (24 atoms, 18 k-points, 6 steps) to 62 s (36 atoms, 84 k-points, 5 steps) on 16 vCPUs (AMD EPYC), summing to 2.7 min.", "r²SCAN single point with band energies, 2 runs (72 atoms, cell with vacuum): 69 s (14 k-points, bands at 23 k-points) and 81 s (12 k-points, bands at 29 k-points) on 16 vCPUs (AMD EPYC).", "r²SCAN single point with band energies, 2 runs (12 atoms, bands at 1 k-point): 7 s (48 k-points) and 7 s (60 k-points) on 4 vCPUs (AMD EPYC).", "HSE06 single point (12 atoms, 48 k-points): 13 s on 16 vCPUs (AMD EPYC).", "HSE06 single point, 3 runs (cell with vacuum): from 3.8 min (48 atoms, 4 k-points) to 7.6 min (48 atoms, 6 k-points) on 16 vCPUs (AMD EPYC), summing to 18 min.", "Together these used 14 vCPU-hours.", "These runs were for 5 cuts of its faces together."]}}